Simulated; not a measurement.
{"formula": "Ba2InAsO", "space_group": "P2_1/m", "property": "relaxed structure and formation energy", "method": {"name": "r²SCAN+rVV10", "program": "dft"}, "notes": ["A learned potential took the relaxation's first steps, and DFT finished it. No distortion of lower symmetry was looked for, except any that an order of spins or orbitals brings, so the crystal may be unstable against one.", "The hull is built from a list of measured and predicted phases of these elements, in the same method. Most of those were relaxed by a learned potential and then loosely by DFT, which in a few left the potential's cell as it was.", "A label such as Ba1 counts that element's sites, in the structure's order.", "The formation energy is relative to bcc Ba, fcc In, grey As and O₂ molecules.", "Our list of phases has no other structure of this formula, so none was compared.", "The gap of an oxide of Zn, Cd, In or tetravalent Sn in r²SCAN+rVV10 is often half the real one."], "structure": {"cell": {"a": 6.993, "b": 4.378, "c": 9.621, "beta": 103.62}, "sites": [["Ba", "2e", 0.2108, 0.25, 0.4734], ["Ba", "2e", 0.2253, 0.25, 0.8832], ["In", "2e", 0.7291, 0.25, 0.8179], ["As", "2e", 0.5257, 0.25, 0.2682], ["O", "2e", 0.9296, 0.25, 0.6622]], "relaxed_in": "r²SCAN+rVV10", "before_relaxation": {"source": "a calculated one from the Alexandria database", "space_group": "P2_1/m", "cell": {"a": 7.143, "b": 4.435, "c": 9.747, "beta": 103.2}, "sites": [["Ba", "2e", 0.2145, 0.25, 0.472], ["Ba", "2e", 0.225, 0.25, 0.8815], ["In", "2e", 0.7319, 0.25, 0.8207], ["As", "2e", 0.5227, 0.25, 0.2643], ["O", "2e", 0.9322, 0.25, 0.6606]]}}, "values": {"formation_energy_eV_per_atom": -1.671, "energy_above_hull_meV_per_atom": 71, "cohesive_energy_eV_per_atom": 4.27, "band_gap_eV": 0.83, "gap_is_direct": false, "least_direct_gap_eV": 1.02, "density_g_per_cm3": 5.57, "volume_Å3_per_atom": 28.63, "magnetic_order": "none", "dimensions_of_bonding": 3, "is_polar": false, "nearest_neighbours_Å": {"In–O": 2.28, "Ba–O": 2.59, "In–As": 2.82}, "neighbours": {"Ba1": "3 O (2 at 2.62 and 1 at 2.98 Å, the nearest two 113° apart) and 3 As (1 at 3.28 and 2 at 3.49 Å) [BaO₃As₃ octahedron, uneven bonds, angles 78 to 113°]", "Ba2": "1 O at 2.59 Å, 3 As (2 at 3.34 and 1 at 3.80 Å) and 4 In (1 at 3.38, 2 at 3.57 and 1 at 3.72 Å)", "In": "1 O at 2.28 Å and 2 As at 2.82 Å [InOAs₂ trigonal pyramid]", "As": "2 In at 2.82 Å (102° apart) and 6 Ba at 3.28 to 3.80 Å", "O": "1 In at 2.28 Å and 4 Ba (1 at 2.59, 2 at 2.62 and 1 at 2.98 Å)"}, "shortest_distances_of_other_pairs_Å": {"Ba–Ba": 3.8}, "lowest_mixture_of_other_formulas": [{"formula": "BaInAs", "space_group": "Pnma", "share_of_atoms": 0.6, "formation_energy_eV_per_atom": -1.016, "structure_is_from": "OQMD"}, {"formula": "BaO", "space_group": "Fm-3m", "share_of_atoms": 0.4, "formation_energy_eV_per_atom": -2.831, "structure_is_from": "the Materials Project"}], "energy_above_that_mixture_meV_per_atom": 71}, "notes_on_the_results": {"notes": ["Through its 3 As and 3 O, Ba1 shares a face with 1 Ba, edges with 6 Ba and 3 In, and corners with 9 Ba (Ba–O/As–Ba 107 to 140°) and 3 In. Through its 3 As and 1 O, Ba2 shares a face with 1 Ba, edges with 2 Ba and 1 In, and corners with 11 Ba (Ba–As/O–Ba 82 to 140°) and 5 In. Through its 2 As and 1 O, In shares edges with 4 Ba, and corners with 8 Ba and 2 In (In–As–In 102°).", "No moments survive from a start with parallel spins.", "The band gap is indirect, from a point near k = (0.46, 0.1, −0.49) to the zone-boundary point k = (0.5, 0, 0). The least direct gap lies at a point near k = (0.5, 0, −0.17). Here k is in the reciprocal axes of the conventional cell."], "on_the_method": {"known_error": "On compounds with a large volume per atom in our tests, it missed measured formation enthalpies by 0.06 eV per atom and volumes by 1.7% on average. Its competing phases and elements may have used any of our builds. Put on one zero, their energies agreed within 0.13 meV per atom in nine of ten, but about one magnetic run in fifty ended in another state."}}, "run_times": {"relaxation_and_ground_state": ["The learned potential PET-MAD, first guess at the structure, which DFT may not use (10 atoms): 13 s on 4 vCPUs (Intel Xeon).", "r²SCAN+rVV10 single point (10 atoms, 36 k-points, spin-polarised): 13 s on 4 vCPUs (AMD EPYC).", "r²SCAN+rVV10 single point (10 atoms, 140 k-points): 7 s on 16 vCPUs (AMD EPYC).", "r²SCAN+rVV10 relaxation (10 atoms, 72 k-points, 9 steps): 14 s on 16 vCPUs (AMD EPYC).", "r²SCAN+rVV10 single point with band energies, 2 runs (10 atoms, 80 k-points): 8 s (bands at 52 k-points) and 9 s (bands at 143 k-points) on 16 vCPUs (AMD EPYC).", "r²SCAN+rVV10 single point with band energies (10 atoms, 80 k-points, bands at 10 k-points): 14 s on 4 vCPUs (AMD EPYC).", "Together these used 13 vCPU-minutes."]}}